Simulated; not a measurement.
{"formula": "U3Si", "space_group": "Pm-3m", "property": "orbital make-up of the electronic states", "method": {"name": "r²SCAN, with Löwdin's projections of the states", "program": "our DFT code", "known_error": "In our tests on 61 crystals, our DFT code and VASP agreed within 0.05 eV on a centre and 1 point on a share nine times in ten, but another choice of orbitals often changes a share by 10 to 60% of itself, and typically moves a centre by 0.1 eV, or by 0.3 for an early metal's d and 0.7 for a metal's p."}, "notes": ["Our DFT code projects the states on free atoms' orbitals, made orthogonal by Löwdin's method, and our own script averages over energy, so counts and shares are approximate.", "A shell's centre is the mean energy of the middle 80% of its filled states, over all its element's atoms, and its marks are the means around their 10% and 90% points. Its count includes its share of the bonds, so a formally empty shell has one too.", "Energies are from the Fermi level, and states are counted down to −12 eV, or −17 for U 6d and Si 3p. A shell may have gaps between its marks, so its centre is a mean and needn't be a level. Weight in a distant band can pull a mark far out, and the centre too.", "In reality the 5f states of U are much changed by spin–orbit coupling and by correlation, which are left out, so their figures are only a rough guide.", "Densities of states are of both spins, and are converged to about 5%, except beside narrow peaks and in dips. Those at the Fermi level are averaged over about 0.1 eV, so beside a steep edge they take in its tail.", "The rest of the states lies in shells that aren't named, such as most elements' outer s, or in no orbital, as between the atoms. Most metals' empty p shells aren't projected on, so their neighbours' counts and shares take in part of that weight.", "The d shell of U is wide enough to take in part of the neighbours' states, so its weight in the filled states and at the Fermi level can be too high.", "The remaining notes are on the crystal's structure and ground state.", "A measured crystal that otherwise matches it is reported with a distortion to a lower symmetry, which the calculated one lacks.", "A real form can lie above another if it is made at high pressure or temperature. DFT can also misrank two forms, as r²SCAN puts rutile above anatase, and hcp Co above bcc.", "A partly filled 5f shell has several states in r²SCAN, and a calculation can end in one that is up to 0.1 eV per atom above the lowest, with another gap and another ranking of the magnetic orders. In our tests, r²SCAN's volumes for metals with moments on uranium ran from 4% too small to 7% too large.", "DFT can miss strong correlation in the 5f bands of uranium, so the real states at the Fermi level may be quite different."], "caution": "The crystal's structure or ground state is in some doubt; see the notes after the results.", "structure": {"cell": {"a": 4.245}, "sites": [["U", "3c", 0, 0.5, 0.5], ["Si", "1a", 0, 0, 0]], "relaxed_in": "r²SCAN", "starting_structure": "a calculated one from the Materials Project"}, "values": {"filled_shells": {"U 6d": {"electrons_per_atom": 2.7, "centre_eV": -2.33, "lower_mark_eV": -5.8, "upper_mark_eV": -0.6}, "U 5f": {"electrons_per_atom": 3.0, "centre_eV": -0.88, "lower_mark_eV": -2.5, "upper_mark_eV": -0.2}, "Si 3p": {"electrons_per_atom": 2.2, "centre_eV": -2.68, "lower_mark_eV": -4.2, "upper_mark_eV": -0.9}}, "states_at_the_fermi_level_per_eV_per_atom": 1.68, "mean_states_per_eV_per_atom_in_ranges_from_the_fermi_level": {"−1.5 to 0 eV": 1.75, "−0.3 to 0 eV": 1.68, "0 to 0.3 eV": 1.72, "0 to 1.5 eV": 2.88}, "shares_at_the_fermi_level_percent": {"U 5f": 78, "U 6d": 16, "Si 3p": 2, "the rest": 4}, "states_at_the_fermi_level_per_eV_per_atom_of_its_element": {"U 6d": 0.36, "U 5f": 1.76, "Si 3p": 0.12}}, "ground_state": {"method": "r²SCAN", "program": "our DFT code", "energy_above_hull_meV_per_atom": 41, "magnetic_order": "ferromagnetic", "kind_of_order_is_decided_in_this_method": false}, "notes_on_the_results": {"notes": ["Within 1.5 eV of the Fermi level the density of states, per eV and atom and averaged over about 0.1 eV, is highest (4.07) at +1.20 eV. Within 1.5 eV of the Fermi level it is lowest (0.96) at the lower end of that range.", "The remaining notes are on the crystal's structure and ground state.", "Another structure of this formula, one from the Materials Project in space group I4/mmm, lies 38 meV per atom below the crystal.", "The ground state's moments on uranium are the spins alone, without the orbital moments that spin–orbit coupling brings. The real moments on uranium, and their order, may be quite different, and in many such metals they vanish.", "The magnetic order is undecided, since the lowest states are too close to rank with confidence. DFT often gives a metal weak moments that the real one lacks, so this one's may not be real."]}, "run_times": {"this_property": ["Our DFT code, r²SCAN single point with density of states, 2 runs (4 atoms, 16×16×16 k-mesh for the density of states, spin-polarised): 35 s (9×9×9 k-mesh) and 59 s (13×13×13 k-mesh) on 4 vCPUs (AMD EPYC)."]}}